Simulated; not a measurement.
{"formula": "YbNi4Cd", "space_group": "F-43m", "property": "surface energy and work function", "of": {"face": "(1 1 0)", "terminations": ["2 Ni, with YbNi2Cd at 1.23 Å beneath it as cut", "YbNi2Cd, with 2 Ni at 1.23 Å beneath it as cut"]}, "method": {"name": "r²SCAN on a slab", "program": "dft", "known_error": "In our r²SCAN tests on four faces of Fe and Ni, work functions were 0.25 to 1.0 eV too low, and Fe's mean surface energy matched measurement; other magnets' are untested."}, "notes": ["The slab was started in the crystal's magnetic order, and no other was tried at the face.", "Its f electrons can settle in other orbitals than the crystal's, which isn't checked directly. In our tests that moved a metal's surface energy by about 0.1 J/m², and made an oxide's far too high.", "The surface stress is rough: in our test on one face of a metal, it went from 0.8 to 1.9 N/m with the mesh and the thickness.", "The moments are sizes, for each element's outermost atoms, however deep those lie. Each is within a sphere whose radius is about 0.4 of its atom's shortest bond, so a change in that bond at the face changes the value by that alone.", "The cut breaks 20.6 Ni–Cd (2.87 Å), 20.6 Yb–Ni (2.88 Å), 17.6 Ni–Ni (2.44 to 2.47 Å) and 5.9 Yb–Cd (3.00 Å) bonds per nm², for the two new faces together.", "The slab's two sides differ, so its energy and stress are their means, and any pair of numbers is in the order of the terminations.", "The slab is bare and stoichiometric. A learned potential (PET-OMat) chose its cut and starting positions, from which r²SCAN relaxed it, with its middle held. A reconstruction may have been missed, and no other thickness was tried.", "The values leave out spin–orbit coupling.", "The remaining notes are on the crystal's structure and ground state.", "r²SCAN binds trivalent Yb too weakly, by about 0.6 eV for each Yb atom beyond its usual error, and divalent YbCl₂ by 0.4, in our tests against measurement. It also puts Yb's filled 4f levels too high, which narrows the gap of a compound of divalent Yb or closes it.", "r²SCAN can give a metal moments that are too large, or that the real one lacks, and can choose the wrong order."], "caution": "Some of these results are doubtful; see the notes after them.", "values": {"mean_surface_energy_J_per_m2": 1.79, "work_function_eV": [4.04, 3.54], "mean_tensile_surface_stress_averaged_over_directions_N_per_m": 0.8, "outer_atoms_move_out_from_slab_middle_A": [{"Ni": -0.19}, {"Ni": -0.16, "Yb": 0.12, "Cd": -0.05}], "moment_within_spheres_of_topmost_atoms_μB": [{"Yb": 0.43}, {"Yb": 0.26}], "their_moment_within_spheres_in_the_crystal_μB": [{"Yb": 0.51}, {"Yb": 0.51}]}, "structure": {"cell": {"a": 6.938}, "sites": [["Yb", "4a", 0, 0, 0], ["Ni", "16e", 0.6243, 0.6243, 0.6243], ["Cd", "4c", 0.25, 0.25, 0.25]], "relaxed_in": "r²SCAN", "starting_structure": "a calculated one from the Materials Project", "slab": {"atoms": 60, "thickness_A": 12.3, "surface_cell": {"a": 8.5, "b": 8.5, "gamma": 70.5}}}, "ground_state": {"method": "r²SCAN", "program": "dft", "energy_above_hull_meV_per_atom": 0, "magnetic_order": "antiferromagnetic"}, "notes_on_the_results": {"notes": ["Those differ slightly, which adds to the error of any difference between the runs, and can by itself fail a check.", "Another cut of this face gives 1.82 J/m²."]}, "run_times": {"this_property": ["The learned potential PET-OMat, first guess at the structure, which DFT may not use (12 atoms): 6 s on 4 vCPUs (AMD EPYC).", "The learned potential PET-OMat, screening and relaxations of candidate slabs, 3 runs (at most 96 atoms): from 28 s (1 face) to 1.7 min (7 faces) on 16 vCPUs (AMD EPYC), summing to 3.0 min.", "r²SCAN relaxation in a fixed cell, 6 runs (spin-polarised, cell with vacuum): from 96 s (24 atoms, 64 k-points, 4 steps) to 53 min (72 atoms, 16 k-points, 6 steps) on 16 vCPUs (Intel Xeon), summing to 2.6 h.", "r²SCAN single point, with its SCF unconverged, 2 runs (spin-polarised, cell with vacuum): 21 min (24 atoms, 144 k-points) and 3.1 h (36 atoms, 72 k-points) on 16 vCPUs (Intel Xeon).", "r²SCAN single point, 2 runs (spin-polarised, cell with vacuum): 36 min (24 atoms, 144 k-points) and 4.5 h (36 atoms, 72 k-points) on 32 vCPUs (Intel Xeon).", "r²SCAN single point, 9 runs (spin-polarised): from 4.2 min (12 atoms, 1,296 k-points) to 55 min (60 atoms, 49 k-points, cell with vacuum) on 16 vCPUs (Intel Xeon), summing to 3.5 h.", "r²SCAN single point (72 atoms, 36 k-points, spin-polarised, cell with vacuum): 32 min on 32 vCPUs (Intel Xeon).", "r²SCAN relaxation in a fixed cell, with its SCF unconverged (36 atoms, 32 k-points, spin-polarised, cell with vacuum): 94 min on 16 vCPUs (Intel Xeon).", "r²SCAN relaxation in a fixed cell (36 atoms, 32 k-points, spin-polarised, cell with vacuum, 5 steps): 4.6 h on 32 vCPUs (Intel Xeon).", "Together these used 507 vCPU-hours.", "These runs were for 7 cuts of its faces together."]}}